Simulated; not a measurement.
{"material": "amorphous SiO₂/largely crystalline HfO₂ with an oxide layer of 75% Rb and 25% Ge", "family": "dipole layers between amorphous silica and largely crystalline hafnia", "design": {"dopant": "Rb", "codopant": "Ge", "share": 25}, "added_cations_1e14_per_cm2": {"Ge": 1.81, "Rb": 5.44}, "method": "Learned potentials made this structure. NEP89 quenched the two films, and PET-MAD relaxed them, and then, with every mass set to 25 u, melted the middle of the stack at 5000 K, held it at 3200 K for 4.5 ps, cooled it to 1400 K in 9 ps and then to 100 K, and relaxed it. r²SCAN at 500 eV (PAW, Γ point, dipole correction) then relaxed it for up to 12 steps, towards 0.12 eV/Å. Atoms tagged 0 stayed where the potentials put them, and those tagged 2 moved as one body. The undoped stacks' and crystalline oxides' values were calculated beforehand in the DFT code, with the same PAW files. A threshold shift is the vacuum step of a blank, which is the same stack with a layer of HfO₂, less this stack's.", "check_against_measurements": "This method missed its check: for six elements, differences between mean shifts were 0.32 V off, where 0.25 was allowed and predicting no change gives 0.44. That supports a large change's direction, and not its size. The other quantities are unchecked. No measured shift was compared for Ge. No measured shift was compared for Rb.", "limits": "There is no silicon channel, gate metal or fixed charge, and the layer was put at the interface by hand. The potentials have no explicit long-range electrostatics. PET-MAD's energies favour large dipoles more than r²SCAN's do, so it probably exaggerates differences between layers. The slab's free faces can set its gap. The melt's height is fixed by an assumed volume for each oxide, which the added thickness mostly repeats.", "note": "This is one small glass. Its step scatters from glass to glass by 0.6 to 1.2 V, depending on the layer, so only the mean of many is a prediction. A state's shares are as the DFT code divides it among the atoms, and another division would give other shares.", "zero_of_the_shifts": "The blank only adds HfO₂ to HfO₂, which should shift nothing, yet its vacuum step lies 0.26 ± 0.05 V from that of the stack with no layer, for an unknown cause. So the zero of these shifts is unsure by about that much, and those from the blank were mostly more negative than the measured ones.", "threshold_shift_of_all_cells_V": {"mean": -1.638, "standard_error": 0.102, "cells": 123, "mean_from_the_stack_with_no_layer": -1.373}, "r2SCAN": {"vacuum_step_hafnia_less_silica_eV": 0.436, "slab_gap_eV": 3.259, "highest_filled_state_shares": {"Si": 0.0, "O": 0.95, "Hf": 0.05, "Rb": 0.0, "Ge": 0.0}, "lowest_empty_state_shares": {"Si": 0.11, "O": 0.6, "Hf": 0.03, "Rb": 0.09, "Ge": 0.16}, "threshold_shift_V": -1.98, "largest_force_left_eV_per_angstrom": 0.065, "dopants": {"Ge": {"effective_coordination_number": 3.89, "oxygen_bond_angstrom": 1.753, "share_of_its_oxygens_on_Si": 0.5, "share_of_its_oxygens_on_Hf": 0.38}, "Rb": {"effective_coordination_number": 4.93, "oxygen_bond_angstrom": 2.932, "share_of_its_oxygens_on_Si": 0.25, "share_of_its_oxygens_on_Hf": 0.75}}, "Si_O_Si_bridges": 45, "oxygens_on_one_Si": 6, "O_O_bonds": 0}, "structure_from_the_learned_potentials": {"cell_angstrom": [10.5, 10.5, 29.0], "elements": "Si O Si Si Si O O O O Si O O Si O O O O O Si O O Si O O Si Si O Si O Si O O O O Si O O Si O Si O O O Si Si O Si Si Si O Si O O O Si O O O O O O O O Si O O O O O Si O O Hf O Hf O O O O O O Hf O O O Hf Hf O Hf O O Hf Hf Hf O O Hf O Hf O O Hf Hf Hf O Hf O O O Hf O O Hf Hf Hf O O O O O O Hf O O Hf O O O O O O O O O O Hf O O Hf Hf O O O O Rb O Ge O O O O Rb Rb Rb Rb Rb Ge O O", "tags": "000010011100010000011100110110011101101110000110110000111001101111001000221212122212212122222111211121122122221122122121122111222221111112111111111111111111111", "positions_angstrom": [[8.664, 9.329, 6.07], [10.185, 8.838, 6.009], [7.684, 6.596, 5.923], [7.259, 2.282, 8.349], [7.966, 8.652, 11.487], [2.057, 10.131, 5.991], [5.978, 1.662, 7.556], [2.694, 5.319, 10.969], [4.508, 6.781, 12.127], [2.859, 2.379, 8.912], [9.453, 3.037, 5.077], [3.985, 9.291, 7.467], [4.941, 5.082, 6.097], [9.925, 10.179, 9.42], [10.035, 4.465, 7.326], [1.264, 8.725, 8.055], [8.048, 9.364, 7.59], [1.68, 3.224, 8.123], [7.469, 8.053, 8.39], [2.484, 10.065, 14.792], [3.728, 7.33, 9.564], [3.251, 0.09, 10.631], [6.226, 5.941, 5.58], [8.746, 0.332, 5.46], [5.32, 4.358, 8.963], [4.002, 6.211, 10.714], [8.416, 2.32, 7.234], [9.012, 0.65, 10.367], [4.191, 3.244, 9.031], [5.539, 1.998, 6.01], [4.389, 0.881, 5.739], [0.384, 7.859, 10.356], [1.462, 8.343, 12.825], [7.816, 1.414, 9.576], [3.386, 0.126, 6.781], [2.909, 1.676, 10.398], [0.442, 4.935, 9.752], [2.026, 5.938, 5.944], [8.154, 10.254, 11.425], [5.495, 7.542, 13.161], [6.802, 3.719, 8.942], [6.88, 1.986, 5.087], [7.811, 8.13, 5.322], [4.512, 8.522, 8.768], [0.859, 4.606, 8.24], [0.965, 3.564, 11.977], [10.29, 2.506, 12.506], [1.22, 8.806, 6.434], [1.126, 4.949, 11.225], [5.251, 5.258, 10.293], [9.922, 4.499, 5.697], [8.8, 5.603, 5.301], [1.813, 5.718, 7.545], [5.887, 7.891, 8.249], [0.268, 7.625, 11.957], [8.986, 3.096, 13.147], [6.606, 8.375, 12.317], [4.932, 5.23, 7.7], [3.539, 5.602, 5.478], [1.884, 9.858, 10.286], [9.985, 1.652, 11.117], [0.9, 5.006, 5.18], [4.485, 9.783, 9.886], [0.7, 9.176, 9.481], [7.859, 8.054, 9.967], [9.26, 8.106, 12.304], [4.967, 3.49, 5.786], [1.839, 7.519, 5.691], [0.437, 6.048, 12.19], [8.409, 1.913, 5.663], [7.998, 6.759, 7.538], [3.024, 1.074, 8.024], [6.196, 5.251, 22.398], [7.308, 3.501, 22.107], [4.566, 10.378, 19.861], [10.029, 10.499, 21.91], [0.588, 3.645, 18.259], [7.638, 1.752, 23.921], [5.852, 3.382, 18.233], [4.829, 1.749, 23.873], [10.028, 3.494, 21.905], [3.532, 10.498, 23.496], [3.501, 6.442, 18.023], [2.06, 10.498, 22.104], [7.309, 0.003, 22.108], [1.762, 1.963, 18.346], [0.944, 1.748, 22.387], [5.906, 5.096, 20.195], [0.946, 8.748, 22.389], [2.387, 8.749, 23.919], [2.387, 1.751, 23.912], [8.784, 3.498, 23.494], [0.946, 5.247, 22.388], [9.766, 3.517, 19.783], [8.785, 8.514, 19.258], [5.749, 0.083, 18.189], [6.197, 8.753, 22.396], [7.079, 8.496, 16.347], [10.084, 7.052, 19.766], [8.312, 0.151, 18.116], [4.78, 0.001, 21.913], [4.556, 6.931, 19.69], [2.023, 5.256, 18.724], [8.783, 0.001, 23.496], [7.64, 5.25, 23.923], [2.408, 1.57, 14.532], [10.081, 1.749, 23.866], [4.83, 5.25, 23.872], [2.058, 6.998, 22.105], [6.193, 1.752, 22.397], [6.232, 6.998, 18.488], [0.638, 6.66, 18.159], [3.532, 6.998, 23.497], [3.53, 3.498, 23.496], [9.907, 10.461, 19.646], [10.027, 6.997, 21.906], [4.83, 8.748, 23.869], [3.576, 8.724, 19.588], [2.387, 5.248, 23.918], [0.642, 0.26, 18.153], [5.888, 1.762, 20.3], [8.786, 6.999, 23.497], [7.64, 8.755, 23.923], [0.673, 1.844, 20.21], [4.491, 3.458, 19.775], [0.679, 5.215, 20.328], [4.779, 6.999, 21.913], [10.082, 5.247, 23.862], [4.779, 3.499, 21.914], [2.059, 3.5, 22.101], [10.082, 8.744, 23.865], [7.285, 5.52, 16.51], [0.587, 8.799, 20.295], [6.083, 8.896, 20.252], [3.135, 3.619, 18.243], [7.045, 8.916, 18.351], [8.671, 1.703, 20.117], [7.308, 7.002, 22.113], [7.212, 1.74, 18.748], [7.107, 5.07, 18.468], [1.983, 1.976, 16.349], [8.358, 3.353, 18.226], [3.388, 5.234, 20.242], [9.117, 7.1, 14.969], [6.415, 3.174, 12.319], [4.395, 8.481, 13.931], [2.89, 9.208, 13.358], [3.465, 10.434, 12.24], [8.715, 5.442, 19.625], [0.676, 1.595, 13.526], [6.213, 6.63, 14.264], [9.824, 4.405, 15.563], [5.742, 0.25, 15.24], [2.207, 8.661, 17.237], [9.834, 9.751, 15.437], [4.515, 4.582, 15.889], [7.538, 6.971, 15.536], [4.097, 2.348, 14.185], [3.393, 1.496, 19.527]]}, "structure_after_r2SCAN": {"cell_angstrom": [10.5, 10.5, 29.0], "elements": "Si O Si Si Si O O O O Si O O Si O O O O O Si O O Si O O Si Si O Si O Si O O O O Si O O Si O Si O O O Si Si O Si Si Si O Si O O O Si O O O O O O O O Si O O O O O Si O O Hf O Hf O O O O O O Hf O O O Hf Hf O Hf O O Hf Hf Hf O O Hf O Hf O O Hf Hf Hf O Hf O O O Hf O O Hf Hf Hf O O O O O O Hf O O Hf O O O O O O O O O O Hf O O Hf Hf O O O O Rb O Ge O O O O Rb Rb Rb Rb Rb Ge O O", "tags": "000010011100010000011100110110011101101110000110110000111001101111001000221212122212212122222111211121122122221122122121122111222221111112111111111111111111111", "positions_angstrom": [[8.664, 9.329, 6.07], [10.185, 8.838, 6.009], [7.684, 6.596, 5.923], [7.259, 2.282, 8.349], [7.932, 8.631, 11.497], [2.057, 10.131, 5.991], [5.978, 1.662, 7.556], [2.684, 5.301, 10.916], [4.434, 6.827, 12.093], [2.863, 2.381, 8.914], [9.453, 3.037, 5.077], [3.985, 9.291, 7.467], [4.941, 5.082, 6.097], [9.95, 10.242, 9.413], [10.035, 4.465, 7.326], [1.264, 8.725, 8.055], [8.048, 9.364, 7.59], [1.68, 3.224, 8.123], [7.469, 8.053, 8.39], [2.394, 10.13, 14.813], [3.705, 7.328, 9.525], [3.254, 0.096, 10.635], [6.226, 5.941, 5.58], [8.746, 0.332, 5.46], [5.325, 4.359, 8.969], [3.975, 6.22, 10.686], [8.416, 2.32, 7.234], [8.987, 0.665, 10.37], [4.2, 3.24, 9.013], [5.539, 1.998, 6.01], [4.389, 0.881, 5.739], [0.336, 7.9, 10.357], [1.39, 8.422, 12.817], [7.78, 1.368, 9.546], [3.386, 0.126, 6.781], [2.902, 1.678, 10.389], [0.421, 4.955, 9.739], [2.026, 5.938, 5.944], [8.184, 10.221, 11.42], [5.404, 7.593, 13.144], [6.81, 3.73, 8.911], [6.88, 1.986, 5.087], [7.811, 8.13, 5.322], [4.512, 8.522, 8.768], [0.859, 4.606, 8.24], [0.947, 3.573, 11.949], [10.2, 2.602, 12.488], [1.22, 8.806, 6.434], [1.115, 4.961, 11.211], [5.243, 5.279, 10.285], [9.922, 4.499, 5.697], [8.8, 5.603, 5.301], [1.813, 5.718, 7.545], [5.887, 7.891, 8.249], [0.231, 7.65, 11.96], [8.94, 3.314, 13.088], [6.547, 8.389, 12.297], [4.932, 5.23, 7.7], [3.539, 5.602, 5.478], [1.9, 9.851, 10.273], [9.888, 1.733, 11.111], [0.9, 5.006, 5.18], [4.486, 9.778, 9.888], [0.694, 9.201, 9.48], [7.844, 8.047, 9.964], [9.195, 8.024, 12.312], [4.967, 3.49, 5.786], [1.839, 7.519, 5.691], [0.478, 6.081, 12.179], [8.409, 1.913, 5.663], [7.998, 6.759, 7.538], [3.024, 1.074, 8.024], [5.735, 5.313, 22.475], [6.846, 3.563, 22.184], [4.125, 10.434, 19.941], [9.568, 10.561, 21.987], [0.153, 3.697, 18.333], [7.177, 1.814, 23.998], [5.417, 3.456, 18.303], [4.368, 1.811, 23.95], [9.567, 3.556, 21.982], [3.07, 10.56, 23.573], [3.079, 6.492, 18.1], [1.598, 10.56, 22.181], [6.848, 0.065, 22.185], [1.323, 2.011, 18.453], [0.483, 1.81, 22.464], [5.468, 5.162, 20.262], [0.485, 8.81, 22.466], [1.926, 8.811, 23.996], [1.925, 1.813, 23.99], [8.322, 3.56, 23.571], [0.484, 5.309, 22.465], [9.325, 3.584, 19.861], [8.348, 8.562, 19.302], [5.311, 0.128, 18.261], [5.735, 8.815, 22.473], [6.701, 8.539, 16.407], [9.651, 7.115, 19.843], [7.873, 0.215, 18.187], [4.319, 0.063, 21.99], [4.125, 6.995, 19.77], [1.592, 5.313, 18.818], [8.322, 0.063, 23.573], [7.179, 5.312, 24.0], [2.131, 1.636, 14.659], [9.62, 1.811, 23.943], [4.369, 5.312, 23.949], [1.597, 7.06, 22.182], [5.732, 1.814, 22.474], [5.791, 7.049, 18.536], [0.217, 6.723, 18.236], [3.071, 7.06, 23.574], [3.068, 3.56, 23.573], [9.465, 10.512, 19.732], [9.565, 7.059, 21.983], [4.368, 8.81, 23.946], [3.136, 8.784, 19.658], [1.926, 5.31, 23.995], [0.203, 0.306, 18.235], [5.434, 1.826, 20.369], [8.324, 7.061, 23.574], [7.178, 8.817, 24.0], [0.223, 1.905, 20.275], [4.061, 3.518, 19.852], [0.229, 5.272, 20.4], [4.317, 7.061, 21.99], [9.62, 5.309, 23.94], [4.317, 3.561, 21.991], [1.598, 3.562, 22.178], [9.62, 8.806, 23.942], [6.956, 5.574, 16.569], [0.132, 8.864, 20.366], [5.64, 8.942, 20.315], [2.694, 3.672, 18.322], [6.602, 8.964, 18.43], [8.221, 1.766, 20.204], [6.847, 7.064, 22.19], [6.782, 1.801, 18.84], [6.68, 5.134, 18.546], [1.55, 1.957, 16.439], [7.926, 3.408, 18.305], [2.948, 5.301, 20.327], [8.853, 7.206, 15.115], [6.323, 3.872, 12.922], [4.313, 8.535, 13.907], [2.81, 9.291, 13.374], [3.446, 10.464, 12.238], [8.278, 5.507, 19.684], [0.488, 1.636, 13.527], [6.077, 6.63, 14.229], [9.578, 4.528, 15.741], [5.39, 0.355, 15.404], [1.804, 8.72, 17.299], [9.429, 9.915, 15.748], [4.103, 4.762, 16.035], [7.261, 7.038, 15.635], [3.783, 2.506, 14.383], [2.951, 1.547, 19.606]]}, "run_times": ["melt and quench of 2 cells with the learned potential PET-MAD, 64 runs (159 atoms): 2,054 to 6,371 s each on 4 vCPUs (AMD EPYC, Intel Xeon).", "r²SCAN relaxation, 125 runs (159 atoms): 105 to 773 s each on 16 vCPUs (AMD EPYC, Intel Xeon).", "HSE06 single point, 4 runs (159 atoms): 440 to 1,208 s each on 16 vCPUs (AMD EPYC, Intel Xeon)."]}